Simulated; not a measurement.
{"formula": "V6FeRh", "space_group": "Cmmm", "property": "magnetocrystalline anisotropy and orbital moments", "method": {"name": "r²SCAN with spin–orbit coupling, in the projected form, by second variation, summed by tetrahedra, without the spins' canting", "program": "dft", "known_error": "On 20 ferromagnetic metals in our tests, given their measured structures and orders, it had the measured easy direction for 16 and the anisotropy constant within a factor of two for 10, but another order can reverse its sign. r²SCAN has no unique form for spins that can tilt. On 60 random magnets with small cells, in the DFT code but with smearing, older PAW data and coarser k-meshes, the spin–orbit part in its multicollinear form, which we trust less, differed from the projected form's by a median of 21%, and had the other sign for 6."}, "notes": ["The anisotropy is for 0 K, and includes the dipolar energy. We haven't tested the orbital moments against measurements.", "The remaining notes are on the crystal's structure and ground state.", "r²SCAN puts the magnetic metals Cr, Fe and Co too low in energy beside many of their compounds, so one that has been made can seem unstable, most of all where that element is among its competing phases.", "r²SCAN can give a metal moments that are too large, or that the real one lacks, and can choose the wrong order."], "values": {"anisotropy_constant_MJ_per_m3": 0.059, "anisotropy_energy_meV_per_magnetic_atom": 0.0054, "easy_axis": "c", "hard_axis": "a", "direction_is_clear_of_the_k_point_error": true, "spin_magnetisation_T": 0.1, "orbital_moments_μB": {"spins along c": {"V1": -0.019, "V2": -0.006, "V3": -0.005, "Fe": 0.032, "Rh": 0.015}, "spins along b": {"V1": -0.007, "V2": -0.019, "V3": -0.005, "Fe": 0.031, "Rh": 0.015}}}, "structure": {"cell": {"a": 5.942, "b": 8.375, "c": 4.165}, "sites": [["V", "4e", 0.25, 0.25, 0], ["V", "4h", 0.2427, 0, 0.5], ["V", "4j", 0, 0.2482, 0.5], ["Fe", "2a", 0, 0, 0], ["Rh", "2b", 0.5, 0, 0]], "relaxed_in": "r²SCAN", "starting_structure": "a calculated one from the Alexandria database"}, "ground_state": {"method": "r²SCAN", "program": "dft", "energy_above_hull_meV_per_atom": 42, "magnetic_order": "ferrimagnetic"}, "notes_on_the_results": {"notes": ["In the calculated order, spins are opposed in all of the V2–V3 pairs at 2.53 Å and in all of the Fe–V2 pairs at 2.53 Å. An element's sites are numbered as they come in the structure. The real crystal's pattern can be another.", "Spin–orbit coupling is added to the collinear state by second variation. In r²SCAN the spin moments within atomic spheres are V1 −0.57, V2 −0.57, V3 0.67, Fe 1.90, Rh 0.21 μB. The magnetic atoms are taken to be those of V1, V2, V3 and Fe.", "The easiest direction is c. Spins along b cost 0.0054 meV per magnetic atom more, and along a, the hardest, 0.0204. The barrier between the first two is K = 0.059 MJ/m³, to within about 0.022 from the k-points and how they are summed.", "In meV per magnetic atom, the energy along b less that along c is made of +0.0045 from spin–orbit coupling in second variation with smearing, +0.0009 from removing the smearing and −0.0001 from the dipolar fields between the atoms (without a sample's shape). Half the change in each element's spin–orbit energy is V +0.0018, Fe −0.0033, Rh +0.0061. That splits what two elements cause together equally between them, and would add up to the first part if second order were exact.", "Orbital moments are means over a site's atoms, projected on orthogonalised (Löwdin) atomic orbitals, in second variation, and positive where parallel to the atom's spin.", "The anisotropy field 2|K|/M would be 1.45 T and the hardness 2.66, but no field, magnetic hardness or energy product is given as a value where μ₀M is under 0.2 T.", "The dipolar part is summed over the spin density of the run without spin–orbit coupling. It leaves out each atom's field on itself, taking an atom to be all the points that lie nearest to it.", "In its projected form, r²SCAN sees the spin density only along the direction that is being tested, so a tilt of the spins away from that direction has no exchange field. Symmetry lets the spins cant when they lie along some of these directions. The projected form leaves out the energy of that canting, which can exceed the whole anisotropy, and reverse its sign.", "The finest k-mesh has 4,096 points. The directions' energies are summed on it by tetrahedra, which have no smearing but converge more slowly with the k-mesh. The density, the spin and orbital moments and the elements' shares have a Gaussian smearing of 0.1 eV. The PAW data and the cutoff, of 561 eV, are the defaults of the DFT code."]}, "run_times": {"this_property": ["r²SCAN single point (8 atoms, 512 k-points, spin-polarised): 75 s on 4 vCPUs (Intel Xeon).", "NumPy and SciPy, dipolar sum over the spin density: 7 s on 4 vCPUs (Intel Xeon).", "r²SCAN single point with force-theorem magnetic anisotropy, continued from the converged state (8 atoms, 512 k-points, 4,096-point k-mesh for the non-self-consistent bands, spin-polarised): 10 min on 4 vCPUs (Intel Xeon).", "Together these used 46 vCPU-minutes."]}}